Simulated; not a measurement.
{"formula": "LaBi3Te6", "space_group": "P2_1/m", "property": "doping limits", "method": {"name": "r²SCAN+rVV10 supercells of the charged native defects, at one k-point, corrected for their size, and set against HSE06's band edges", "program": "VASP 6.6.1, with our DFT code for the band edges and the permittivity, and pydefect 0.10.1 for the correction", "known_error": "Where two crystals' limits differed by 0.75 eV or more, the one with the lower value had reached the higher measured carrier density in 26 of 26 p-type pairs, mostly against three oxides, and 36 of 47 n-type ones, and in wide gaps the limits can be too hopeful by 0.7 eV or more."}, "notes": ["A limit is the Fermi level at which the first of these native defects costs nothing, and says nothing of whether a dopant dissolves or is shallow.", "The remaining notes are on the crystal's structure and ground state.", "The ground state's band edges weren't searched for again with spin–orbit coupling, so its gap with that may be too wide. The ground state's two gaps alone don't show whether spin–orbit coupling has inverted the bands.", "Without spin–orbit coupling, the gap in r²SCAN+rVV10 of a compound of Pb, Bi or Po can be far wider than the real one, as it is in PbTe and Bi₂Te₃.", "With spin–orbit coupling a gap in r²SCAN+rVV10 is usually too narrow, unless the bands are inverted, so it needn't be nearer the real one than the gap without."], "caution": "Some of these results are doubtful; see the notes after them.", "values": {"host_band_gap_eV": 1.13, "p_type_limit_above_valence_band_eV": 0.1, "n_type_limit_below_conduction_band_eV": 0.28, "growth_for_these_limits": "the only one that competing phases leave"}, "structure": {"cell": {"a": 13.141, "b": 4.403, "c": 13.132, "beta": 110.34}, "sites": [["La", "2e", 0.1959, 0.25, 0.0437], ["Bi", "2e", 0.3423, 0.25, 0.4501], ["Bi", "2e", 0.6028, 0.25, 0.1483], ["Bi", "2e", 0.9598, 0.25, 0.6953], ["Te", "2e", 0.1217, 0.25, 0.4759], ["Te", "2e", 0.2342, 0.25, 0.8005], ["Te", "2e", 0.5626, 0.25, 0.3862], ["Te", "2e", 0.6011, 0.25, 0.9201], ["Te", "2e", 0.7577, 0.25, 0.7478], ["Te", "2e", 0.9721, 0.25, 0.1081]], "relaxed_in": "r²SCAN+rVV10", "starting_structure": "a calculated one from the Alexandria database"}, "ground_state": {"method": "r²SCAN+rVV10", "program": "our DFT code", "energy_above_hull_meV_per_atom": 27, "magnetic_order": "none"}, "notes_on_the_results": {"notes": ["The limits are from vacancies of La, Bi and Te; interstitial La, Bi and Te; the antisites Te on La, Te on Bi, La on Te, Bi on La and Bi on Te. Of the sites of Te, only three were calculated. Net charges are in brackets, with any spin. With its electrons paired, each is taken at its usual charges, or, if it has none, at growing charges of both signs, up to one that is too great for it, and beyond 4 only as far as its ions' full charges lead. Unpaired electrons are tried where one of those states has a level for them. A listed state needn't be the defect's stable one anywhere in the gap, and at a high charge may include carriers that the host traps beside it. The supercell has 60 atoms, and its images lie 13.1 Å apart. There, at one mean-value k-point, away from Γ, VASP relaxed 80 defect structures with PBEsol, and then, with r²SCAN+rVV10, each defect's best at each charge that it held. A relaxation stops, often at its first step in the second functional, once it is predicted to gain under 4 meV more in the first or 8 meV in the second, and that gain is counted. One that runs out of steps may have up to 50 meV left. The size correction (after Kumagai and Oba) uses a static permittivity of 25 to 43 by axis.", "Aligned by the mean electrostatic potential, HSE06's valence-band top lies 0.15 eV below r²SCAN+rVV10's, and its conduction-band bottom 0.08 eV above r²SCAN+rVV10's, whose gap is 0.90 eV with the supercell's settings. These values leave out spin–orbit coupling, which narrows the ground state's gap by 0.79 eV. The chemical potentials are bounded by the crystal's competing phases, calculated in our DFT code with r²SCAN+rVV10 at 0 K. Any lower form of its own formula is ignored. These energies put the crystal 27 meV per atom above its competing phases of other formulas, which is within the functional's error, so it is taken as level with them, which narrows the chemical potentials' range or fixes them.", "p-type limit: 0.10 eV, counted from the valence-band top into the gap. With the Fermi level there, interstitial Bi (3+) costs nothing. By HSE06's edges that is too near the edge to tell whether p-type doping is hindered. This is with chemical potentials, counted from the elements at 0 K, of −4.09 eV for La, −0.04 eV for Bi and −0.42 eV for Te, in equilibrium with solid Bi₄Te₃ from the Materials Project, solid Bi₂Te₃ from the Materials Project and solid La₆Te₁₁ from our own calculations.", "In that growth, with the Fermi level at the valence-band top, the formation energies, in the order in which the donors would pin it, are −0.29 eV for interstitial Bi (3+), −0.15 eV for interstitial La (3+), 0.09 eV for interstitial Bi (2+, spin 1/2), 0.31 eV for the Te vacancy (2+), 2.26 eV for La on Te (5+), 1.97 eV for La on Te (3+), 1.08 eV for Te on Bi (+), 2.27 eV for La on Te (2+, spin 1/2), 1.57 eV for Te on La (+) and 2.73 eV for La on Te (+, spin 1). Where a defect costs more at a greater charge, by these energies it never takes that charge with the Fermi level in the gap. For a lower form of La on Te (+, spin 1) there is only a rough estimate from PBEsol, by which it would pin the Fermi level later. Interstitial Bi (3+) has 5 Te at 3.00 to 3.21 Å.", "n-type limit: 0.28 eV, counted from the conduction-band bottom into the gap. With the Fermi level there, the La vacancy (3−) costs nothing. By HSE06's edges that is too near the edge to tell whether n-type doping is hindered. This is in the same growth. The limit depends on how stable solid La₆Te₁₁ really is, for which only a predicted structure was used.", "In that growth, with the Fermi level at the conduction-band bottom, the formation energies, in the order in which the acceptors would pin it, are −0.85 eV for the La vacancy (3−), −0.82 eV for the Bi vacancy (3−), −0.15 eV for Bi on Te (−), 0.18 eV for the La vacancy (2−, spin 1/2), 0.83 eV for Te on La (3−), 0.57 eV for the Te vacancy (2−), 0.97 eV for Te on La (2−, spin 1/2), 1.10 eV for La on Te (2−, spin 1/2), 1.32 eV for interstitial Te (2−), 0.98 eV for the Te vacancy (−, spin 1/2), 3.51 eV for La on Te (3−), 1.23 eV for Te on La (−), 1.55 eV for interstitial Te (−, spin 1/2) and 2.83 eV for La on Te (−). Where a defect costs more at a greater charge, by these energies it never takes that charge with the Fermi level in the gap. Around the La vacancy (3−), its 8 nearest Te (at first 3.26 to 3.40 Å away) move by up to 0.4 Å outwards.", "Interstitial Bi (5+), interstitial Bi (4+), Te on La (3+), Te on La (2+), La on Te (4+), Bi on La (2+) and Bi on La (+) are left out, since each doesn't hold that charge here, and takes electrons from the valence band or from distant atoms. Te on La (5−) and Te on La (4−) are left out, since each doesn't hold that charge here, and gives electrons to the conduction band or to distant atoms. Whether a defect holds a charge was tested only in PBEsol or r²SCAN, so a state that is left out might be held with the Fermi level between r²SCAN's band edge and HSE06's. The p-type limit lies beyond r²SCAN's own band edge, so such a state could pin the Fermi level sooner. A hole or an electron in a wide orbital that is made of a band's own states is taken to move with that band's edge from r²SCAN to HSE06. The formation energies above include that change, which is 0.30 eV for La on Te (5+), 0.15 eV for the La vacancy (2−, spin 1/2), 0.17 eV for interstitial Te (2−), 0.17 eV for Te on La (3−) and 0.17 eV for La on Te (3−)."]}, "run_times": {"this_property": ["Our DFT code, r²SCAN single point (20 atoms, 18 k-points): 17 s on 4 vCPUs (AMD EPYC).", "Our DFT code, r²SCAN single point (20 atoms, 56 k-points): 16 s on 16 vCPUs (AMD EPYC).", "Our DFT code, r²SCAN single point with band energies, 4 runs (20 atoms): from 13 s (36 k-points, bands at 4 k-points) to 28 s (18 k-points, bands at 45 k-points) on 16 vCPUs (AMD EPYC), summing to 90 s.", "Our DFT code, HSE06 single point with band energies (20 atoms, 18 k-points, bands at 3 k-points): 6.2 min on 32 vCPUs (AMD EPYC).", "Our DFT code, r²SCAN DFPT Γ-point phonons, permittivity and Born charges with their ground state (20 atoms, 36 k-points, 256-point k-mesh for the field's response in a reduced basis): 54 min on 16 vCPUs (AMD EPYC).", "Our DFT code, r²SCAN DFPT permittivity and Born charges with their ground state (20 atoms, 140 k-points, further k-points of its own for the field's response): 6.6 min on 16 vCPUs (AMD EPYC).", "pydefect, finite-size charge corrections, 105 runs: 2 to 4 s each on 4 vCPUs, summing to 3.7 min.", "Its runs, timed or not, include those on the perfect crystal, and any on an element, but not those behind its hull of competing phases."]}}